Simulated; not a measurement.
{"formula": "SrCaSiS4", "space_group": "Ama2", "property": "orbital make-up of the electronic states", "method": {"name": "r²SCAN, with Löwdin's projections of the states", "program": "our DFT code", "known_error": "In our tests on 61 crystals, our DFT code and VASP agreed within 0.05 eV on a centre and 1 point on a share nine times in ten, but another choice of orbitals often changes a share by 10 to 60% of itself, and typically moves a centre by 0.1 eV, or by 0.3 for an early metal's d and 0.7 for a metal's p."}, "notes": ["Our DFT code projects the states on free atoms' orbitals, made orthogonal by Löwdin's method, and our own script averages over energy, so counts and shares are approximate.", "A shell's centre is the mean energy of the middle 80% of its filled states, over all its element's atoms, and its marks are the means around their 10% and 90% points. Its count includes its share of the bonds, so a formally empty shell has one too.", "Energies are from the valence-band top, and states are counted down to −17 eV. A shell may have gaps between its marks, so its centre is a mean and needn't be a level. Weight in a distant band can pull a mark far out, and the centre too.", "The shares of the highest filled and the lowest empty state are means over any states that are degenerate with them. Those within 0.3 eV can differ, since a flatter band nearby can outweigh that state.", "The rest of the states lies in shells that aren't named, such as most elements' outer s, or in no orbital, as between the atoms. Most metals' empty p shells aren't projected on, so their neighbours' counts and shares take in part of that weight.", "The empty d shells of Sr and Ca are projected on for the shares, and not for the counts.", "The d shells of Sr and Ca are wide enough to take in part of the neighbours' states, so their weight in the filled states can be too high.", "The remaining notes are on the crystal's structure and ground state.", "The gap in r²SCAN is typically 20 to 30% too narrow, by our tests."], "values": {"filled_shells": {"Si 3p": {"electrons_per_atom": 2.2, "centre_eV": null, "lower_mark_eV": null, "upper_mark_eV": -2.6}, "S 3p": {"electrons_per_atom": 5.0, "centre_eV": -1.66, "lower_mark_eV": -4.2, "upper_mark_eV": -0.4}}, "shares_within_0.3_eV_of_the_valence_band_top_percent": {"S 3p": 91, "Sr 4d": 4, "Ca 3d": 3, "the rest": 2}, "shares_within_0.3_eV_of_the_conduction_band_bottom_percent": {"Ca 3d": 41, "Sr 4d": 22, "S 3p": 9, "Si 3p": 5, "the rest": 23}, "shares_of_the_highest_filled_state_percent": {"S 3p": 91, "Ca 3d": 5, "Sr 4d": 3, "the rest": 1}, "shares_of_the_lowest_empty_state_percent": {"Ca 3d": 30, "Sr 4d": 19, "S 3p": 13, "Si 3p": 2, "the rest": 36}}, "structure": {"cell": {"a": 10.004, "b": 10.08, "c": 6.77}, "sites": [["Sr", "4a", 0, 0, 0], ["Ca", "4b", 0.25, 0.1879, 0.4531], ["Si", "4b", 0.25, 0.2774, 0.9777], ["S", "4b", 0.25, 0.093, 0.8228], ["S", "4b", 0.25, 0.4286, 0.7569], ["S", "8c", 0.0762, 0.2809, 0.1603]], "relaxed_in": "r²SCAN", "starting_structure": "a calculated one, made by putting other elements into a structure from the Materials Project or the Crystallography Open Database and relaxing it with the learned potential PET-OMat"}, "ground_state": {"method": "r²SCAN", "program": "our DFT code", "energy_above_hull_meV_per_atom": 25, "magnetic_order": "none"}, "notes_on_the_results": {"notes": ["Part of Si 3p lies far down, among the s bands, which pull its lower mark down to −11.8 eV, and can pull its centre too, which comes out at −6.36 eV, so neither is given as a value."]}, "run_times": {"this_property": ["Our DFT code, r²SCAN single point with density of states, 2 runs (14 atoms, 75 k-points, 600-point k-mesh for the density of states): 37 to 38 s each on 16 vCPUs (AMD EPYC).", "Of these, the runs added for the analysis of the shells (methods run: r²SCAN) used 9.9 vCPU-minutes.", "Of these, the runs added for the analysis of the band edges (methods run: r²SCAN) used 10 vCPU-minutes.", "A calculation may also rest on runs that weren't added for it."]}}